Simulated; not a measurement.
{"series": "A molecule parts over two of the surface's atoms (the etchant: HF; the surface: chlorinated rutile TiO₂(110), with 2.6 terminal Cl and 2.6 bridging Cl per nm²; the site: 2; the cation's halogens: Cl₂; the atoms to which its halves are drawn: Ti and O)", "what_changes": "the proton's relay", "about": "These values are gathered from the members' own records, and the series may have further members that aren't given here. A pair of members is compared in the methods that have both. The methods disagree on it if two put it in opposite orders, each by more than any stated margin, and it's otherwise too close to tell if one is within that margin. Signs are counted likewise. A percentage is null where the mean size is within the margin. Agreement between methods doesn't show that they're right.", "quantities": [{"quantity": "the adsorption energy, in eV", "methods_and_checks": ["Plane-wave PAW DFT on slabs in the DFT code, with no zero-point terms. A learned potential proposed the structures, r²SCAN+rVV10 converged them, and any other method is a single point on those. This sort of step hasn't been checked against measurements. Where 17 saddles from the same search were set against experiments, mostly for small molecules on silicon and metals, r²SCAN+rVV10's energy from the gas was off by 0.38 eV on average (70% of their mean size), and too low in 16. RPBE has no dispersion term, so can put a state that dispersion binds, as it does a large adsorbed molecule, far too high. The methods' agreement is therefore also counted without it."], "members": [{"member": "HF", "note": "Its own record lists a doubt. Its path starts after some of the surface's atoms have changed their bonds, whose barrier wasn't calculated. In its path's product the new halogen lies nearer to a second cation, Ti103.", "r²SCAN+rVV10": -1.98, "HSE06-D3(BJ)": -1.71, "rev-vdW-DF2": -1.58, "RPBE": -0.43, "ωB97M-V": -1.78}, {"member": "H₂O", "note": "Its own record lists a doubt. Its path starts with one bond already parted, for which no saddle was located. Its path starts after some of the surface's atoms have changed their bonds, whose barrier wasn't calculated. In its path's product the new halogen lies nearer to a second cation, Ti103.", "r²SCAN+rVV10": -2.33, "HSE06-D3(BJ)": -2.13, "rev-vdW-DF2": -1.93, "RPBE": -0.65, "ωB97M-V": -2.21}, {"member": "none", "note": "Its own record lists a doubt. Its path starts after some of the surface's atoms have changed their bonds, whose barrier wasn't calculated. In its path's product the new halogen lies nearer to a second cation, Ti103.", "r²SCAN+rVV10": -0.99, "HSE06-D3(BJ)": -0.86, "rev-vdW-DF2": -0.8, "RPBE": -0.24, "ωB97M-V": -0.9}], "agreement": {"margin": 0.03, "all methods but RPBE": {"on_each_member's_sign": {"agree": 3, "disagree": 0}, "on_each_pair's_order": {"agree": 3, "disagree": 0}}, "all methods": {"on_each_member's_sign": {"agree": 3, "disagree": 0}, "on_each_pair's_order": {"agree": 3, "disagree": 0}}, "HSE06-D3(BJ) against r²SCAN+rVV10": {"on_each_member's_sign": {"agree": 3, "disagree": 0}, "on_each_pair's_order": {"agree": 3, "disagree": 0}, "mean_difference": 0.2, "mean_absolute_difference_as_percent_of_the_mean_size": 11.3, "mean_absolute_difference_in_changes_between_members_as_percent_of_their_mean_size": 10.4}, "rev-vdW-DF2 against r²SCAN+rVV10": {"on_each_member's_sign": {"agree": 3, "disagree": 0}, "on_each_pair's_order": {"agree": 3, "disagree": 0}, "mean_difference": 0.33, "mean_absolute_difference_as_percent_of_the_mean_size": 18.7, "mean_absolute_difference_in_changes_between_members_as_percent_of_their_mean_size": 15.7}, "ωB97M-V against r²SCAN+rVV10": {"on_each_member's_sign": {"agree": 3, "disagree": 0}, "on_each_pair's_order": {"agree": 3, "disagree": 0}, "mean_difference": 0.137, "mean_absolute_difference_as_percent_of_the_mean_size": 7.7, "mean_absolute_difference_in_changes_between_members_as_percent_of_their_mean_size": 8.2}, "RPBE against r²SCAN+rVV10": {"on_each_member's_sign": {"agree": 3, "disagree": 0}, "on_each_pair's_order": {"agree": 3, "disagree": 0}, "mean_difference": 1.33, "mean_absolute_difference_as_percent_of_the_mean_size": 75.1, "mean_absolute_difference_in_changes_between_members_as_percent_of_their_mean_size": 69.4}}}]}